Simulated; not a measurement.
{"material": "amorphous Fe₅₂Cr₂₅B₂₃", "family": "amorphous magnetic alloys rich in chromium", "design": {"base": "Fe", "second": "B", "second_percent": 23, "third": "Cr", "third_percent": 25, "fourth": null, "fourth_percent": 0}, "nominal_atomic_percent": {"B": 23.0, "Cr": 25.0, "Fe": 52.0}, "method": "One cell of this glass, which learned potentials quenched from the melt and DFT then relaxed. One cell's values scatter about the glass's. So fast a quench leaves more disorder than a real glass has, and the composition may really crystallise or unmix. VASP then calculated the cells in r²SCAN at one k-point, with collinear spin from a ferromagnetic start. A cell counts as relaxed if no force is over 0.15 eV/Å. A learned potential proposes how the ions follow a strain, and directions in which it slides are pinned. That can leave one cell's modulus a fifth too high. The moduli are Voigt's averages, an upper bound. Neighbours are counted within the mean of their solid-angle shells (but within 0.4 Å of the sum of their covalent radii for a pair of B or P with B, Si, P or Ge), and their means are over the atoms. The mean bond length averages each kind of bond's median. The formation energy is from the elements' crystals and molecules, whose runs had their own cutoff and k-meshes, with no correction.", "check_against_measurements": {"summary": "No magnetisation of this sort of alloy was compared with measurement. The spins were held collinear, and each calculation started from a ferromagnet. No other arrangement was tried, so this may not be even the calculation's own lowest state. A real alloy of this sort may be non-collinear, a spin glass or not ferromagnetic at all, so its magnetisation may be far lower, and its density and stiffness may differ with that. Two iron alloys with only 5% Cr came out 0.31 and 0.35 T above their measured magnetisations, and two glasses with Cr and Mo about a quarter too soft.", "properties": {}}, "caution": "Some of these results are doubtful; see the notes after them.", "atoms_in_the_cell": {"B": 24, "Cr": 26, "Fe": 54}, "density_g_per_cm3": 7.037, "youngs_modulus_gpa": 176.31, "mean_coordination": 12.154, "mean_bond_length_angstrom": 2.477, "formation_energy_ev_per_atom": 0.133, "bulk_modulus_gpa": 161.013, "shear_modulus_gpa": 66.911, "failures": ["The run was lost."], "structure_from_the_learned_potential": {"cubic_cell_side_angstrom": 10.34, "positions_angstrom": {"B": [[4.971, 2.783, 9.353], [10.038, 6.001, 8.46], [1.714, 10.219, 9.013], [3.033, 6.403, 3.473], [6.569, 8.101, 5.933], [7.315, 9.468, 8.855], [8.959, 9.775, 9.02], [10.06, 3.006, 0.467], [5.971, 9.951, 1.202], [9.08, 0.077, 5.837], [7.064, 5.438, 9.375], [0.146, 3.081, 5.643], [7.745, 7.755, 2.423], [1.39, 8.313, 1.368], [10.321, 7.292, 4.398], [4.035, 9.868, 6.511], [5.1, 6.431, 6.521], [4.081, 7.762, 10.133], [1.043, 2.53, 7.215], [1.925, 5.027, 0.831], [1.476, 8.268, 4.141], [4.27, 3.418, 6.193], [4.523, 7.242, 3.45], [6.207, 3.268, 2.335]], "Cr": [[8.943, 0.538, 3.647], [2.557, 1.062, 7.209], [3.955, 9.831, 8.74], [0.955, 4.277, 9.305], [0.481, 2.548, 3.376], [3.308, 1.486, 9.706], [3.315, 7.639, 5.509], [5.035, 5.189, 2.248], [5.047, 1.663, 7.531], [8.501, 7.403, 9.358], [8.512, 2.14, 5.199], [3.035, 5.812, 9.324], [8.359, 8.801, 7.068], [0.728, 6.61, 10.271], [1.713, 6.186, 5.165], [6.568, 1.761, 3.825], [8.364, 8.372, 4.672], [3.758, 4.096, 0.207], [0.689, 4.684, 6.934], [1.965, 0.238, 1.039], [8.007, 9.415, 0.676], [0.101, 8.281, 8.281], [5.262, 4.68, 8.105], [9.744, 8.718, 2.774], [7.186, 1.348, 1.64], [6.44, 3.682, 0.295]], "Fe": [[2.223, 8.341, 9.747], [5.865, 9.475, 7.371], [3.318, 5.305, 6.787], [9.33, 2.831, 7.616], [9.662, 6.665, 6.34], [0.629, 1.109, 5.424], [4.532, 5.414, 4.757], [4.749, 0.25, 2.96], [5.369, 6.149, 10.211], [2.652, 10.013, 4.934], [4.027, 9.69, 0.754], [6.986, 0.056, 5.414], [0.065, 4.707, 1.671], [8.939, 4.73, 10.062], [2.722, 1.709, 3.297], [2.552, 4.424, 2.83], [6.93, 4.469, 3.878], [1.065, 10.259, 3.168], [2.195, 9.041, 7.263], [9.927, 1.117, 1.464], [3.19, 6.652, 1.308], [7.022, 3.064, 8.512], [2.319, 3.274, 5.421], [4.571, 2.157, 1.433], [6.38, 3.224, 6.02], [1.767, 2.788, 1.112], [8.798, 4.357, 5.53], [6.451, 7.031, 3.863], [4.632, 3.184, 3.873], [7.32, 5.82, 1.433], [6.017, 0.832, 9.745], [8.245, 5.096, 7.733], [6.996, 9.572, 3.029], [0.295, 4.71, 4.202], [5.575, 7.892, 1.728], [10.306, 0.343, 7.685], [0.872, 1.793, 9.387], [0.048, 9.399, 0.107], [2.976, 3.341, 8.054], [4.476, 1.302, 5.321], [0.303, 8.954, 5.676], [8.614, 1.684, 9.879], [1.607, 6.711, 7.712], [8.829, 6.102, 3.5], [8.49, 3.249, 2.202], [5.097, 9.022, 4.725], [4.102, 7.479, 7.975], [9.343, 7.117, 1.216], [3.031, 8.596, 2.866], [1.087, 6.715, 2.684], [7.048, 6.001, 5.841], [7.756, 0.886, 7.57], [5.849, 8.606, 9.772], [6.559, 7.075, 7.939]]}}, "structure_relaxed_by_dft": {"cubic_cell_side_angstrom": 10.297, "positions_angstrom": {"B": [[5.026, 2.731, 9.452], [9.988, 5.944, 8.442], [1.715, 10.206, 8.941], [3.019, 6.376, 3.527], [6.711, 8.017, 5.875], [7.257, 9.319, 8.801], [8.863, 9.702, 9.0], [9.99, 3.037, 0.435], [5.921, 9.983, 1.232], [8.973, 0.005, 5.802], [7.082, 5.605, 9.472], [0.165, 3.015, 5.699], [7.792, 7.727, 2.498], [1.317, 8.291, 1.33], [10.265, 7.245, 4.38], [3.974, 9.842, 6.474], [5.247, 7.043, 6.059], [3.989, 7.745, 9.935], [1.071, 2.554, 7.271], [1.922, 5.048, 0.831], [1.401, 8.235, 4.101], [4.314, 3.404, 6.128], [4.444, 7.208, 3.455], [6.21, 3.231, 2.258]], "Cr": [[8.904, 0.441, 3.605], [2.533, 1.022, 7.208], [3.891, 9.747, 8.683], [0.951, 4.221, 9.243], [0.381, 2.479, 3.398], [3.329, 1.476, 9.632], [3.245, 7.624, 5.479], [4.996, 5.16, 2.191], [4.976, 1.576, 7.503], [8.506, 7.364, 9.292], [8.557, 2.047, 5.244], [2.973, 5.77, 9.276], [8.335, 8.778, 7.069], [0.736, 6.588, 10.212], [1.636, 6.198, 5.106], [6.614, 1.826, 3.819], [8.362, 8.311, 4.628], [3.715, 4.077, 0.215], [0.692, 4.659, 6.886], [2.06, 0.31, 1.04], [7.936, 9.354, 0.725], [0.05, 8.229, 8.234], [5.314, 4.683, 8.117], [9.778, 8.611, 2.808], [7.144, 1.35, 1.631], [6.465, 3.744, 0.307]], "Fe": [[2.152, 8.339, 9.718], [5.795, 9.326, 7.328], [3.352, 5.312, 6.74], [9.281, 2.8, 7.613], [9.511, 6.616, 6.324], [0.67, 1.032, 5.435], [4.509, 5.36, 4.753], [4.683, 0.223, 3.004], [5.283, 6.165, 10.159], [2.63, 9.988, 4.892], [4.02, 9.549, 0.753], [6.878, 0.084, 5.404], [0.051, 4.691, 1.666], [8.91, 4.735, 10.037], [2.726, 1.759, 3.303], [2.502, 4.415, 2.861], [6.918, 4.465, 3.809], [1.105, 10.268, 3.099], [2.106, 8.971, 7.179], [9.885, 1.119, 1.428], [3.142, 6.782, 1.303], [6.959, 2.903, 8.437], [2.331, 3.324, 5.384], [4.618, 2.064, 1.425], [6.413, 3.235, 6.023], [1.744, 2.816, 1.095], [8.798, 4.383, 5.526], [6.393, 6.982, 3.9], [4.613, 3.186, 3.846], [7.292, 5.972, 1.397], [5.996, 0.746, 9.653], [8.142, 4.991, 7.799], [6.934, 9.53, 3.055], [0.33, 4.577, 4.179], [5.571, 7.903, 1.842], [10.21, 0.381, 7.673], [0.832, 1.728, 9.413], [0.078, 9.473, 0.05], [3.025, 3.346, 8.047], [4.499, 1.253, 5.25], [0.265, 8.908, 5.659], [8.592, 1.684, 9.836], [1.596, 6.69, 7.614], [8.812, 6.009, 3.469], [8.5, 3.298, 2.187], [5.087, 8.912, 4.737], [4.117, 7.436, 7.87], [9.35, 7.161, 1.183], [3.022, 8.6, 2.871], [1.108, 6.612, 2.626], [6.959, 5.828, 5.847], [7.699, 0.804, 7.569], [5.851, 8.474, 9.845], [6.546, 7.051, 7.903]]}}, "notes_on_the_results": {"known_limit": "This method's moduli of metallic glasses are probably too high for r²SCAN, because DFT's stresses are taken along the ions' moves that a learned potential proposes. "}, "run_times": ["melt and quench on the learned potential PET-OMat-S 1.0 (with VASP's single points, to correct its pressure), 4 runs (96 to 104 atoms): 3,077 to 7,154 s each on 16 vCPUs (AMD EPYC, Intel Xeon).", "r²SCAN relaxation in VASP, 4 runs (96 to 104 atoms): 10,364 to 25,571 s each on 16 vCPUs (AMD EPYC, Intel Xeon).", "r²SCAN elastic constants in VASP, 4 runs (96 to 104 atoms): 3,757 to 17,670 s each on 16 vCPUs (AMD EPYC, Intel Xeon)."]}